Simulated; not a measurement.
{"property": "binding of a point defect to a dislocation", "host": "GaAs", "host_structure": "zinc-blende", "dislocation": "90° Shockley partial", "burgers_vector": "1/6⟨112⟩, 2.31 Å long", "line": "⟨110⟩", "glide_plane": "{111}", "core": "Ga core", "form": "glide set, with the double-period reconstruction", "defect": "interstitial Cu", "series": ["Interstitials at the 90° Shockley partial (Ga core; double period) in GaAs, by defect", "Interstitial Cu at the dislocations of GaAs, by dislocation"], "definition": "The defect's energy in the perfect crystal less that at its best place found at the core, each over the same cell without it, so that a positive value means attraction. The defect is defined by the atoms added and removed, and may take any shape. The main value has the Fermi level at the middle of each method's own gap, and on each side the charge that HSE06 makes stable there, among those found. The cores' own bands keep their filling.", "cell": "A periodic cell of 576 atoms, 16.0 Å long along the line, has two straight dislocations of opposite sign, joined by a ribbon of intrinsic stacking fault. Each lies 20 Å from the nearest other, and the cell was strained to cancel its mean stress, except along the line. The two cores are chemically unlike, and can carry opposite charges, which shifts each one's electrostatic potential. One dislocation takes the defect.", "method": "Plane-wave PAW DFT in our DFT code, at 0 K, with no vibrations or spin–orbit coupling. Every run has a cutoff of 330 eV (the middle of its fade, and below the program's default for many elements), with our DFT code's larger frozen core for As, and Gaussian smearing of 0.01 eV. r²SCAN relaxed the structures, at its own lattice. The values in HSE06 and a dielectric-dependent r²SCAN hybrid (8.6% exact exchange, which is 1/ε∞ in r²SCAN) are single points on those. Each supercell's energy follows our DFT code's search for lower electronic states, magnetic ones included. The reference is a perfect supercell of 576 atoms with the same length along the line. Forces are under 0.02 eV/Å, at the k-point (¼, ¼, ¼). Charged cells have Kumagai and Oba's correction, with r²SCAN's static permittivity (a mean of 13.7), and the two cells are aligned by the potential at the atoms farthest from the cores. A charge counts only where our own test finds its carriers bound to the defect, and not spread through the cell or along a core. A carrier that only a hybrid's own relaxation would trap is missed.", "search": "At the core the learned potential PET-MAD made 96 relaxations, from unlike hollows and other places and from random leaps. At each charge of the main search another learned potential relaxed 76 starts. In 120 more in all, the interstitial had changed places with a near atom. DFT relaxed 21 structures: the lowest of those, and at other charges its own lowest and some with a bond opened. The perfect crystal was searched likewise, with 13 in DFT.", "known_errors": "This kind of calculation missed its small check against measurements. In Si, r²SCAN binds neutral O 44% and neutral B 90% more strongly than measured, and neutral Au 53% more weakly, though measurements average over sites. A weaker check of sites, mostly against images of nitride alloys, passed with 9 of 10: in eight cases in GaN, AlN and diamond (four from one experiment) r²SCAN puts the solute on the observed side of the core, as its size alone would, and in GaN it picks the dislocation that gathers more Al, but not the one that gathers more Mg. Binding energies in other hosts, and the charge levels, are unchecked. In 15 repeats, a cell with 1.8 times the atoms changed r²SCAN's binding by 0.025 eV (3%) on average, and by up to 0.08 eV (20%) for a charged dopant in GaAs. In 5, a longer line changed it by 0.016 eV (1%) on average. In 29 random cases, two searches from different seeds, one twice as wide and neither with exchanges of atoms, gave main values within 0.05 eV in 25. For a vacancy and an interstitial in SiC they differed by 0.6 and 0.7 eV (19 and 66%). In 6 cases the energy at some charge differed by over 0.1 eV, so the other charges and the levels are less sure. On 67 bindings in 14 semiconductors, r²SCAN in VASP differed by 0.024 eV (2%) on average, and at most by 0.18 eV (43%), for Cu in InP. That leaves out five in which VASP ended in another spin state, and those in which it gave no value. In 58 tests of r²SCAN, PBEsol and RPBE on small cells, these settings gave forces within 0.5% of those at 600 eV with the default cores.", "doubts": ["A charged defect's binding here includes the electrostatic potential of a charged line, which depends on the distance to the other core, and in a real crystal on its screening."], "charge": {"at_the_core": 1, "in_the_perfect_crystal": 1}, "binding_energy_eV": {"r²SCAN": 0.98, "HSE06": 0.88, "dielectric-dependent r²SCAN hybrid": 0.97}, "agreement": "All find attraction. They span 0.10 eV, or 11% of their mean size.", "by_charge": {"+3": {"r²SCAN at the core": "3 As + 1 Ga at 2.34–2.50 Å, 0.0 μB, but not stable while the clean core is neutral, so the core itself may hold these carriers", "r²SCAN in the perfect crystal": "leaves holes in a band"}, "+2": {"r²SCAN at the core": "2 As + 3 Ga at 2.37–2.57 Å, 1.0 μB, but not stable while the clean core is neutral, so the core itself may hold these carriers", "r²SCAN in the perfect crystal": "not calculated"}, "+1": {"r²SCAN at the core": "2 As + 3 Ga at 2.36–2.45 Å, 0.0 μB", "r²SCAN in the perfect crystal": "4 As + 6 Ga at 2.49–2.91 Å, 0.0 μB", "binding_eV": {"r²SCAN": 0.98, "HSE06": 0.88}}, "0": {"r²SCAN at the core": "changes the other dislocation's bonds, probably by passing carriers to it", "r²SCAN in the perfect crystal": "4 Ga + 3 As at 2.46–2.84 Å, 1.0 μB, and metastable, as freeing carriers to a band gains 0.54 eV"}, "−1": {"r²SCAN at the core": "changes the other dislocation's bonds, probably by passing carriers to it", "r²SCAN in the perfect crystal": "4 As + 1 Ga at 2.28–2.52 Å, 0.0 μB, and metastable, as freeing carriers to a band gains 0.47 eV"}, "−3": {"r²SCAN at the core": "not calculated", "r²SCAN in the perfect crystal": "leaves electrons in a band"}}, "charge_levels": {"about": "Transitions between the charges that count, in eV above the perfect crystal's valence edge, so with no shallow, hydrogen-like ones. HSE06 has only the charges that r²SCAN makes stable in or near its gap, at the core or in the crystal. The core's are given only within the window in which the clean core stays neutral, as judged by the clean array's bands and by opening a bond to trap two carriers. Here it's narrowed by a deeper trap, which separate runs found by relaxing a guest's charged form without the guest.", "r²SCAN": {"crystal's_gap": 0.96, "in_the_perfect_crystal": "none found", "window": [0.25, 0.82], "at_the_core": "none found", "binding_eV_with_the_Fermi_level_at_the_window's_ends": [0.98, 0.98]}, "HSE06": {"crystal's_gap": 1.36, "in_the_perfect_crystal": "none found", "window": [0.48, 1.19], "at_the_core": "none found", "binding_eV_with_the_Fermi_level_at_the_window's_ends": [0.88, 0.88]}}, "by_place": {"about": "r²SCAN's binding at each unlike place that it relaxed, with the charge +1 there and in the perfect crystal.", "columns": ["x from the core's middle (Å)", "y", "the clean site's volume (% over the crystal's)", "nearest atoms", "binding (eV)"], "rows": [[0.8, 0.9, 0.2, "2 As + 3 Ga at 2.36–2.45 Å", 0.98], [-0.9, 0.9, -0.1, "2 As + 3 Ga at 2.36–2.47 Å", 0.97], [-1.4, -1.3, 3.7, "2 As + 3 Ga at 2.40–2.47 Å", 0.79], [0.3, -1.3, 3.7, "3 As + 3 Ga at 2.37–2.61 Å", 0.67], [-0.2, 0.6, 0.9, "3 As + 1 Ga at 2.34–2.52 Å", 0.62]]}, "structures_in_r²SCAN": {"about": "Of the main states. Atoms are given in Å from the guest, with z along the line, and at the core y normal to {111}. The crystal's nearest neighbours are 2.45 Å apart. An interstitial's clean site is the six nearest atoms of the clean cell. A Löwdin charge depends on its basis, and suits only a comparison of the two places.", "clean_core": {"period_ang": 8.02, "in_8.02_ang_of_line": {"rings_of_3_4_5_or_7_atoms": {"5": 4, "7": 8}, "atoms_without_their_four_usual_neighbours": {"Ga bonded to 3 As and 1 Ga": 4}}, "shortest_and_longest_bonds_ang": {"Ga–As": [2.4, 2.6], "Ga–Ga": [2.47, 2.47]}, "least_and_greatest_bond_angle_deg": [92, 136]}, "at_the_core": {"ang_from_the_core's_middle": 1.2, "side": "the extra half-plane's (compressed)", "clean_site's_Voronoi_volume_percent_over_the_crystal's": 0.2, "electron's_potential_energy_at_the_clean_site_over_the_far_atoms'_eV": 0.58, "nearest_atoms": "2 As + 3 Ga at 2.36–2.45 Å", "host_atoms_that_moved_over_0.3_bonds": 0, "Lowdin_charge_e": 0.81, "moment_added_to_the_cell_muB": 0.0, "charge_correction_eV": 0.05, "atoms": ["Cu 0.00 0.00 0.00", "As -1.75 -1.43 0.67", "Ga 2.11 -0.22 1.16", "As -0.80 2.04 -1.08", "Ga -0.32 -0.31 2.41", "Ga -1.60 -0.37 -1.82", "Ga 1.49 2.89 -1.07", "As 3.16 -1.23 -0.89", "As 2.60 2.16 0.97", "Ga -1.93 2.89 0.91", "As -0.84 2.06 2.91", "As -0.04 -1.28 -3.44", "Ga 2.25 -0.48 -3.02", "Ga -0.99 -3.78 0.90", "Ga -4.00 -0.46 1.03", "Ga 1.42 2.93 2.95"]}, "in_the_perfect_crystal": {"nearest_atoms": "4 As + 6 Ga at 2.49–2.91 Å", "host_atoms_that_moved_over_0.3_bonds": 0, "Lowdin_charge_e": 0.84, "moment_added_to_the_cell_muB": 0.0, "charge_correction_eV": 0.05, "atoms": ["Cu 0.00 0.00 0.00", "As -0.02 -2.49 0.00", "As 2.35 0.85 0.00", "As -1.20 0.85 -2.04", "As -1.20 0.85 2.04", "Ga 2.33 -1.65 0.00", "Ga -1.20 -1.65 -2.03", "Ga 1.16 1.68 -2.03", "Ga -1.19 -1.65 2.04", "Ga 1.16 1.68 2.04", "Ga -2.37 1.68 0.00"]}}, "run_times": ["r²SCAN relaxation of the host alone in the dipole's cell, with a search for lower electronic states, in our DFT code (576 atoms): 49 s on one H100.", "a search of a defect's sites and shapes, with the learned potential PET-MAD, 2 runs (576 atoms): 337 to 804 s each on 16 vCPUs (AMD EPYC).", "r²SCAN relaxation of the defect in the dipole's cell, with a search for lower electronic states, in our DFT code, 12 runs (577 atoms): 60 to 171 s each on one H200.", "r²SCAN relaxation of the defect in the dipole's cell, with a search for lower electronic states, in our DFT code, 9 runs (577 atoms): 65 to 148 s each on one H100.", "relaxations with a learned potential, and not DFT, 14 runs (577 atoms): 7 to 20 s each on one shared H100.", "r²SCAN relaxation of the host after the guest has left, in the dipole's cell, with a search for lower electronic states, in our DFT code (576 atoms): 90 s on one H100.", "HSE06 single point of the defect in the dipole's cell, with a search for lower electronic states, in our DFT code (577 atoms): 128 s on one H100.", "HSE06 single point of the host alone in the dipole's cell, with a search for lower electronic states, in our DFT code (576 atoms): 87 s on one H200.", "HSE06 single point of the defect in the dipole's cell, with a search for lower electronic states, in our DFT code (577 atoms): 110 s on one H200.", "r²SCAN relaxation of carriers that the clean core traps, in the dipole's cell, with a search for lower electronic states, in our DFT code, 2 runs (576 atoms): 49 to 93 s each on one H200.", "HSE06 single point of carriers that the clean core traps, in the dipole's cell, with a search for lower electronic states, in our DFT code (576 atoms): 87 s on one H200.", "dielectric-dependent r²SCAN hybrid single point of the defect in the dipole's cell, with a search for lower electronic states, in our DFT code (577 atoms): 138 s on one H200.", "dielectric-dependent r²SCAN hybrid single point of the host alone in the dipole's cell, with a search for lower electronic states, in our DFT code (576 atoms): 120 s on one H200.", "r²SCAN relaxation of the host alone in the perfect supercell, with a search for lower electronic states, in our DFT code (576 atoms): 41 s on one H100.", "r²SCAN relaxation of the defect in the perfect supercell, with a search for lower electronic states, in our DFT code, 11 runs (577 atoms): 60 to 178 s each on one H200.", "r²SCAN relaxation of the defect in the perfect supercell, with a search for lower electronic states, in our DFT code, 2 runs (577 atoms): 126 to 195 s each on one H100.", "HSE06 single point of the defect in the perfect supercell, with a search for lower electronic states, in our DFT code (577 atoms): 119 s on one H100.", "HSE06 single point of the host alone in the perfect supercell, with a search for lower electronic states, in our DFT code (576 atoms): 87 s on one H200.", "HSE06 single point of the defect in the perfect supercell, with a search for lower electronic states, in our DFT code (577 atoms): 113 s on one H200.", "dielectric-dependent r²SCAN hybrid single point of the defect in the perfect supercell, with a search for lower electronic states, in our DFT code (577 atoms): 131 s on one H200.", "dielectric-dependent r²SCAN hybrid single point of the host alone in the perfect supercell, with a search for lower electronic states, in our DFT code (576 atoms): 114 s on one H200."]}